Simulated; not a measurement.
{"formula": "LaAg2ZnF8", "space_group": "P-1", "property": "Bader charges", "method": {"name": "r²SCAN, with Bader's analysis of the density", "program": "our DFT code", "known_error": "In our tests on over 100 crystals, our DFT code's and VASP's mean charges of an element differed by 0.01 e in the median, and by about 0.3 e at most, in perchlorates, where our DFT code's match a calculation with all the electrons."}, "notes": ["Sites are numbered by element in the order of the structure's list, and are given only where an element's atoms differ by 0.05 e or more.", "A Bader charge is not an oxidation state: in a salt it's usually smaller, and in an alloy it also counts how the atoms share the space.", "Our own script averages the atoms' charges, and gives any maximum of the density on a bond between two like atoms of a non-metal or metalloid to those atoms.", "Electrons between the atoms, as in an electride, count as an atom's unless the density has a maximum there.", "The remaining notes are on the crystal's structure and ground state.", "Without a U, r²SCAN can turn an insulating oxide or halide with moments into a metal.", "r²SCAN can give a metal moments that are too large, or that the real one lacks, and can choose the wrong order."], "caution": "The crystal's structure or ground state is in some doubt; see the notes after the results.", "values": {"mean_charges_e": {"Ag": 1.05, "La": 2.38, "Zn": 1.53, "F": -0.75}, "charges_of_unlike_sites_e": {"F1": -0.76, "F2": -0.76, "F3": -0.71, "F4": -0.78}, "mean_basin_volumes_Å3": {"Ag": 17.1, "La": 18.3, "Zn": 9.2, "F": 13.5}}, "structure": {"cell": {"a": 4.219, "b": 5.431, "c": 7.451, "alpha": 93.69, "beta": 90.57, "gamma": 89.37}, "sites": [["Ag", "2i", 0.4854, 0.5072, 0.2743], ["La", "1a", 0, 0, 0], ["Zn", "1b", 0, 0, 0.5], ["F", "2i", 0.0951, 0.2223, 0.2848], ["F", "2i", 0.1025, 0.2322, 0.744], ["F", "2i", 0.3698, 0.7811, 0.4908], ["F", "2i", 0.4712, 0.7552, 0.9761]], "relaxed_in": "r²SCAN", "starting_structure": "a calculated one from the Alexandria database"}, "ground_state": {"method": "r²SCAN", "program": "our DFT code", "energy_above_hull_meV_per_atom": 111, "magnetic_order": "ferromagnetic", "kind_of_order_is_decided_in_this_method": false}, "notes_on_the_results": {"notes": ["The remaining notes are on the crystal's structure and ground state.", "The magnetic order is undecided, since the lowest states are too close to rank with confidence.", "The ground state's Fermi level lies about 0.2 eV above a gap of about 0.4 eV, with 1 electron between them for every 12 atoms, and about 0.2 eV below a gap of about 2.8 eV, with 1 hole between them for every 12 atoms."]}, "run_times": {"this_property": ["Our DFT code, r²SCAN single point with Bader charges (12 atoms, 560 k-points, spin-polarised): 85 s on 16 vCPUs (AMD EPYC)."]}}